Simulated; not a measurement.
{"formula": "BiMgPtO6", "space_group": "P4_2nm", "property": "Bader charges", "method": {"name": "r²SCAN, with Bader's analysis of the density", "program": "our DFT code", "known_error": "In our tests on over 100 crystals, our DFT code's and VASP's mean charges of an element differed by 0.01 e in the median, and by about 0.3 e at most, in perchlorates, where our DFT code's match a calculation with all the electrons."}, "notes": ["Sites are numbered by element in the order of the structure's list, and are given only where an element's atoms differ by 0.05 e or more.", "A Bader charge is not an oxidation state: in a salt it's usually smaller, and in an alloy it also counts how the atoms share the space.", "Our own script averages the atoms' charges, and gives any maximum of the density on a bond between two like atoms of a non-metal or metalloid to those atoms.", "Electrons between the atoms, as in an electride, count as an atom's unless the density has a maximum there.", "The values leave out spin–orbit coupling.", "The remaining notes are on the crystal's structure and ground state.", "Without a U, r²SCAN can turn an insulating oxide or halide with moments into a metal.", "r²SCAN can give a metal moments that are too large, or that the real one lacks, and can choose the wrong order."], "values": {"mean_charges_e": {"Bi": 2.57, "Mg": 1.77, "Pt": 1.92, "O": -1.04}, "charges_of_unlike_sites_e": {"O1": -1.08, "O2": -1.03, "O3": -1.01}, "mean_basin_volumes_Å3": {"Bi": 13.1, "Mg": 4.6, "Pt": 11.7, "O": 12.8}}, "structure": {"cell": {"a": 4.693, "c": 9.614}, "sites": [["Bi", "2a", 0, 0, 0], ["Mg", "2a", 0, 0, 0.3344], ["Pt", "2a", 0, 0, 0.6675], ["O", "4c", 0.1843, 0.1843, 0.5048], ["O", "4c", 0.1931, 0.1931, 0.8225], ["O", "4c", 0.2071, 0.2071, 0.1719]], "relaxed_in": "r²SCAN", "starting_structure": "a calculated one from the Alexandria database"}, "ground_state": {"method": "r²SCAN", "program": "our DFT code", "energy_above_hull_meV_per_atom": 77, "magnetic_order": "antiferromagnetic"}, "run_times": {"this_property": ["Our DFT code, r²SCAN single point with Bader charges (36 atoms, 256 k-points, spin-polarised): 74 s on 16 vCPUs (AMD EPYC)."]}}